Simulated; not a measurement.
{"property": "adsorption energy", "adsorbate": "Hacac", "adsorbate_name": "acetylacetone (enol)", "adsorbate_formula": "C5H8O2", "surface": "bare α-MoO₃(010)", "series": ["Adsorption of Hacac on bare oxides, changing the oxide"], "definition": "The energy of the slab with one adsorbate, less those of the relaxed clean slab and the free adsorbate, so that a negative one means binding. It has no zero-point, thermal or spin–orbit term.", "method": "Plane-wave PAW DFT, with a dipole correction and Gaussian smearing of 0.01 eV, extrapolated to none. r²SCAN+rVV10 relaxed the slabs at a cutoff of 570 eV with a shifted 2×2 mesh. rev-vdW-DF2, RPBE-D3, HSE06-D3 and ωB97M-V are self-consistent single points on those structures, at 510 eV (570 for ωB97M-V). D3 is the dftd3 library's, with zero damping for RPBE and Becke–Johnson damping for HSE06. The free adsorbate is in a box, at Γ, relaxed from a conformer that the learned potential OrbMol chose. The DFT code's cutoffs are the middle of a smooth edge, and its single points have its search for lower electronic states. The slab's runs have no spin, and that with the adsorbate was tested for a magnetic state.", "slab": "The slab was cut from the bulk crystal, with one double layer of octahedra, of which the lower Mo and two in three of their O are held. Its cell has 54 O and 18 Mo, and one adsorbate on one side, which is 0.77 per nm².", "search": "The learned potential PET-MAD with D3 and another learned potential proposed poses from 240 starts and 48 further moves. DFT took a few steps in 10 trials, and went on to relax 5. The search was for the whole molecule, and didn't look for its reactions, whose products may lie much lower. Starts were put in contact, so a barrier may lie between the gas and a structure here.", "known_errors": "Against 25 measured energies of small molecules on bare MgO, TiO₂ and ZnO, r²SCAN+rVV10 passed our check. It missed them by 0.12 eV on average (20% of their mean), always binding too strongly, and changes between like cases by 0.08 eV (23%). The other methods' errors in the energies were 9% in rev-vdW-DF2, 17% in RPBE-D3, 24% in HSE06-D3 and 19% in ωB97M-V. In 76 adsorptions of molecules on silicon and, less often, its oxide and nitride, mostly weak ones, the mean differences from our values corrected to CCSD(T) were 8% (0.05 eV) for r²SCAN+rVV10, 10% for rev-vdW-DF2, 12% for ωB97M-V, 15% for RPBE-D3 and 17% for HSE06-D3. In 70 random cases, two searches that were at least as thorough as this one differed by over 0.05 eV in five (by up to 1.2 eV, or about 50%), and in a sixth only one of them found a minimum with the molecule whole. So a lower structure is missed in a few per cent or more. In 25 cases, 1.3 to 2 times the area moved the energy by 0.02 eV on average (1%), and 0.19 at most. In 27 cases on nine crystalline faces, a slab half as thick again moved it by 0.01 eV on average (1%) and 0.08 at most, but on rutile TiO₂(110) the thickness moved it by up to 0.3 eV (12%).", "notes": ["The face's indices are those of the setting Pbnm. The slab is one sheet, which is too thin for a step that removes Mo."], "adsorption_energy_eV": {"r²SCAN+rVV10": -0.46, "rev-vdW-DF2": -0.33, "RPBE-D3": -0.34, "HSE06-D3": -0.4, "ωB97M-V": -0.46}, "agreement": "The 5 functionals agree on the sign. They span 0.13 eV, or 28% of r²SCAN+rVV10's value.", "in_r²SCAN+rVV10": {"geometry": {"about": "A bond here is a distance within 0.4 Å of the sum of two covalent radii, or 0.3 Å with H.", "binding": "No atom of it is within bonding distance of the surface, and it has no ordinary hydrogen bond.", "pair_that_comes_nearest_to_a_bond_ang": {"adsorbate H to surface O": 2.25}, "height_of_its_lowest_O_over_the_outermost_O_ang": 1.12, "its_most_changed_bonds_free_and_adsorbed_ang": {"O–H": [[1.036, 1.019]]}, "largest_move_in_the_slab_but_for_H_ang": {"O": 0.21}, "shortest_distance_to_its_periodic_images_ang": 4.79}, "parts_of_the_energy_eV": {"straining_the_slab": 0.06, "straining_the_adsorbate": 0.02, "between_its_periodic_images_without_the_slab": 0.01, "joining_the_two_in_those_shapes": -0.55}, "rVV10's_term_within_the_whole_eV": -0.31, "bader_charges_e": {"net_on_the_adsorbate's_atoms": 0.03}, "dipole_of_the_free_adsorbate_debye": 3.12, "shift_of_the_vacuum_level_on_adsorption_eV": -0.85, "other_relaxed_structures": [{"binding": "No atom of it is within bonding distance of the surface. It donates 1 hydrogen bond.", "energy_from_the_same_zero_eV": 0.13}], "structure": {"about": "In Å, from the slab's nearest atom, with z along the outward normal.", "cell_ang": [[11.036, 0.0, 0.0], [0.0, 11.71, 0.0], [0.0, 0.0, 27.0]], "adsorbate": ["C -2.96 -2.88 2.77", "C -1.59 -2.64 2.23", "O -1.46 -2.10 1.10", "C -0.45 -3.04 3.00", "C 0.82 -2.81 2.54", "C 2.06 -3.23 3.24", "O 1.03 -2.19 1.39", "H -3.20 -3.94 2.68", "H -3.69 -2.31 2.20", "H -3.01 -2.62 3.83", "H -0.59 -3.52 3.95", "H 2.62 -3.92 2.61", "H 2.70 -2.36 3.40", "H 1.84 -3.70 4.19", "H 0.10 -2.00 1.04"], "nearest_atoms_of_the_slab": ["O 0.00 0.00 0.00", "O -0.04 -4.29 -0.04", "O -3.75 -4.15 -0.02", "O -0.04 -2.21 -1.74", "O 3.63 -4.12 -0.01", "O -3.78 -0.18 0.01", "Mo -0.05 -3.96 -1.67", "Mo -0.05 -0.01 -1.66", "O 3.65 -0.20 -0.01", "O -1.89 -0.34 -2.17", "O -3.74 -2.21 -1.87"]}}, "orbital_levels_from_the_vacuum_eV": {"about": "A thin slab's edges differ from a thick crystal's, and may be those of either face. An empty level within 1.2 eV of the vacuum is left out.", "r²SCAN+rVV10": {"clean_slab_over_the_whole_zone": {"highest_filled": -8.9, "lowest_empty": -6.58}, "free_adsorbate": {"highest_filled": -6.14, "lowest_empty": -2.11}, "clean_slab_on_the_mesh": {"highest_filled": -9.01, "lowest_empty": -6.4}, "with_the_adsorbate_on_the_mesh": {"highest_filled": -6.0, "lowest_empty": -5.54, "shares_of_those_on_the_adsorbate": [0.98, 0.0]}}, "HSE06": {"clean_slab_over_the_whole_zone": {"highest_filled": -9.62, "lowest_empty": -6.35}, "free_adsorbate": {"highest_filled": -6.67, "lowest_empty": -1.78}, "clean_slab_on_the_mesh": {"highest_filled": -9.74, "lowest_empty": -6.15}, "with_the_adsorbate_on_the_mesh": {"highest_filled": -6.48, "lowest_empty": -5.31, "shares_of_those_on_the_adsorbate": [0.98, 0.0]}}}, "runs_below": "They are those on the slab with its adsorbate, and any that ran out of memory. The references' had like inputs, and are left out with their warnings. The first steps were stopped after six on purpose, which the DFT code can call a failure.", "run_times": ["relaxations with a learned potential, and not DFT (87 atoms): 45 s on one shared H100.", "search for poses with the learned potential PET-MAD-S 1.6.0 and D3 (87 atoms): 897 s on 16 vCPUs (Intel Xeon).", "r²SCAN+rVV10 first steps from several poses in the DFT code, 3 runs (87 atoms): 674 to 3,113 s each on 8 vCPUs (Intel Xeon).", "r²SCAN+rVV10 relaxation, 6 runs (87 atoms): 421 to 1,817 s each on 8 vCPUs (AMD EPYC, Intel Xeon).", "r²SCAN+rVV10 single point, 4 runs (87 atoms): 496 to 1,788 s each on 8 vCPUs (AMD EPYC, Intel Xeon).", "rev-vdW-DF2 and RPBE single points (87 atoms): 206 s on 8 vCPUs (Intel Xeon).", "run in the DFT code that needed more memory, 2 runs: 1,041 to 1,347 s each on 8 vCPUs (Intel Xeon).", "HSE06 single point (87 atoms): 496 s on 16 vCPUs (AMD EPYC).", "ωB97M-V single point (87 atoms): 1,572 s on 16 vCPUs (AMD EPYC)."]}